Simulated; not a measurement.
{"film": "amorphous In–Sn–Zn oxide (In:Sn:Zn = 1:1:1)", "defect": "one added H", "series": "Added H atoms in amorphous In–Sn–Zn oxide (In:Sn:Zn = 1:1:1), from site to site", "method": "Plane-wave PAW DFT in our DFT code, at the one k-point (¼, ¼, ¼) and at the film's own fixed lattice. r²SCAN found the structures, with the middle of a smooth cutoff at 330 eV in the searches and then at 540 eV. HSE06, DD-PBE0 and HISS are single points at those structures, at 510 eV. DD-PBE0 has 1/ε∞ = 0.256 of exact exchange, by the film's calculated ε∞, and HISS is a double range-separated hybrid. An even number of electrons was relaxed without spin, and then tested for a lower magnetic state in r²SCAN, but in the hybrids only at saddles with a narrow gap. \"HSE06, relaxed\" is no single point, but has each structure converged again in HSE06. At each charge DFT relaxed starting structures about the site, and for a full shell that stayed there a learned potential proposed more. The lowest form at the site was taken, which needn't be the lowest in the cell. Where hops were searched, it then settled, step by step, into any lower minimum that it reaches with its electrons kept, either over less than 0.2 eV or, if that minimum is no hop away, by a way no higher than its lowest hop. Values are for the settled form unless they say otherwise. H was searched throughout one sphere, of radius 3.5 Å about an O, so its forms lie at different places. At +1 it's a hydroxyl. At −1 it was searched as H⁻ on metal, and separately as a hydroxyl beside two electrons that metals trap within 4.2 Å of the H, and a level takes the lower of those in each method unless it says otherwise. That second search mostly began by drawing two metals together as the O between them made way, or by making room for a lone pair on any Sn, Sb or Ge. It had no learned potential, hops or settling, so how fast its form arises is unknown, and charge 0 wasn't started from it. A hop moves an O or H by over 1.5 Å to another site, or changes what an H is bonded to. It keeps any trapped electrons at every minimum and saddle on its way, and in r²SCAN has a barrier back of at least 0.15 eV. Its barrier is r²SCAN's highest saddle over the start, with no zero-point energy or correction for images. Where it has several, those within 0.1 eV of that one were tested too, and some lower ones, as where its prefactor is large. Its rate adds the waiting time over any of them that lengthens the wait by a quarter or more in some method. An untested one may still be the slowest. A rate is along that one way, and counts no time in any minimum but the start. A hop's end may fall further. A single hop may be undone, so these aren't the activation energies of diffusion. Climbing-image nudged elastic bands (NEBs) ran towards the likeliest neighbouring minima. A saddle was sought at each hump, and any that converged was relaxed down both sides, until saddles, or NEBs with no hump, joined the two ends, or a few rounds had run. The lowest hops found are given, with each sort of end in turn. Rates are from harmonic transition-state theory with quantum modes and no thermal expansion, times Skodje and Truhlar's tunnelling factor for a parabolic barrier. A prefactor is one saddle's rate divided by exp(−barrier/kT), so it includes the zero-point energy, which the barrier leaves out. Every method's rate has r²SCAN's prefactor, in which any other mode within 15 cm⁻¹ of zero counts as 15. The modes are the whole cell's, at the lower cutoff. Structures and charges are r²SCAN's. A metal counts as bonded to O and to H within 2.65 and 2.45 Å for In, 2.6 and 2.35 Å for Sn and 2.5 and 2.25 Å for Zn. A bond to O is broken or made if it passes that by 0.15 Å on both sides. Coordinates are in Å from the O, the vacant site, the H or the middle of two H.", "film's_making": "The film is modelled by 6 cubic and periodic cells of 150 atoms, with no surface and no hydrogen of their own. They're fully oxidised (In at +3, Sn at +4, Zn at +2), so no cation dopes them, and they have no carriers. A learned potential cooled each from a melt, at 30 K/ps from 1,900 to 700 K, at no pressure. Its cations began mixed at random, and cells so small can't show whether they would separate. 1 more of this film's cells was dropped for beginning to crystallise. r²SCAN relaxed the cells to zero pressure, though a cube keeps a shear stress, mostly of 1 to 2 GPa, and aged them: it put a vacancy (neutral, and +2) or a proton at each O, or a hydride beside each metal atom, relaxed, undid that and relaxed again, and kept forms that were over 0.04 eV lower with no O–O or metal–metal bond. A wider search can still find lower ones. A sputtered or ALD film isn't made so, and its structure may differ.", "known_errors": "A random sample of defects was repeated, across some tens of amorphous oxides of In or Sn with various other cations. At the same structures, 55 r²SCAN barriers differed in VASP by 0.04 eV (root mean square; 5% of their mean). Against the RPA at the same structures, 227 barriers differed by 14% of their mean in r²SCAN, 8% in HSE06, 7% in DD-PBE0 and 18% in HISS (root mean squares). On average r²SCAN's were 7% lower, and HISS's 7% higher. The following tests are of the same methods in amorphous In–Ga–Zn oxides, and not in this film. At 34 sites r²SCAN's search was repeated with twice the effort and another seed. Of their 50 lowest barriers, 37 stayed within 0.05 eV. The rest moved by a median of 24%, and three several-fold, mostly as the defect began in another form. At the full cutoff and with opposite finite differences, 12 hops' r²SCAN prefactors moved by 0.08 of a decade (root mean square; 20%), but the harmonic approximation itself wasn't tested. Converged again in cells eight times as large, in r²SCAN at the lower cutoff, 61 barriers moved by 0.10 eV (root mean square; 12% of their mean), and most where the defect rearranges the film widely. Nine more had saddles whose filled level lay over r²SCAN's conduction edge or within 0.3 eV of it, and at least four of those ionised. Even with their electrons kept at the defect, the nine fell by 25% on average (17% in HSE06 at those structures), and two by over 75%. ", "lab_check": "Nothing that this method gives for defects in this film has been checked against measurements. Against six measured amorphous oxides with Sn or Mg, HSE06's gaps were on average 31% too narrow, and HISS's and DD-PBE0's 12 and 15% off (root mean squares). What follows is of the same method in oxides of In, Ga and Zn alone. We found no measurement of single hops in a film, or of H⁻'s, so only H⁺'s long-range diffusion was tested. For H⁺ in crystalline In₂O₃, HSE06's diffusivity at 450 °C was 6 times the measured one, within our bar of 30 times, but its activation energy was 44% (0.21 eV) too high, which misses our bar of 25%. In amorphous InGaZnO₄, HSE06's diffusivity (a geometric mean of eight cells) was off from four measured ones by a factor of 12 (from the logarithms' root mean square), within the bar of 30, being about 12 times too low at 100 °C and 19 times too high at 400. Its activation energy was 54% (0.44 eV) over the slope through those four, which misses the bar of 25%, and the other methods' were 46 to 68% over. The search was widened after the first comparison, in which HSE06 had a factor of 14 and 61%. The four are from one study, by way of a later paper's figure, of films rich in H whose ratio we took to be 1:1:1, and don't lie on one line: deuterium's slope up to 200 °C is 0.89 eV, and H's from 300 °C is 1.29. In crystalline ZnO, where we set no bar as measured slopes disagree, HSE06's diffusivity at 300 °C was about 85 times two measured ones, which traps may lower. Models of films' anneals and transistors' drift that were built on like calculations have missed their tests against measurements.", "cell": {"atoms": "In20 Sn20 Zn20 O90", "side_Å": 12.4, "film's_density_g/cm³": 6.49}, "site": "cell 2, site 104, an O that was chosen at random, apart from its cell's others", "charges": [{"charge": "+1", "start": {"hydrogen_is": "a hydroxyl", "hydrogen": [{"nearest_O_Å": 0.979, "next_O_Å": 1.99, "between_those_O_Å": 2.94, "nearest_O's_metals": "Sn at 2.12 Å (6 O), Zn at 2.19 Å (5 O), In at 2.19 Å (6 O)", "Bader_charge_e": 0.62}]}, "search": "17 relaxations at neighbouring places, 34 NEBs and 46 saddles", "hops": [{"hop": "the proton moves to another O", "saddles_on_the_way": 1, "H_moves_Å": [0.58], "film's_change": {"furthest_move": "O by 0.53 Å", "move_over_0.5_Å": "1 O", "bonds_broken": "1 Sn–O and 1 Zn–O", "bonds_made": "1 Zn–O"}, "saddle": {"its_unstable_mode_moves_most": "H", "hydrogen": [{"nearest_O_Å": 1.243, "next_O_Å": 1.25, "between_those_O_Å": 2.48, "nearest_O's_metals": "Sn at 2.09 Å (6 O), Zn at 2.12 Å (5 O), In at 2.16 Å (6 O)", "Bader_charge_e": 0.61}], "atoms_within_3.5_Å_of_the_moving_H_xyz": "H 0.00 0.00 0.00; O 0.43 0.02 -1.17; O -0.47 -0.19 1.14; In -1.28 -1.94 0.47; O -0.54 2.34 -0.23; Zn -0.06 1.87 1.64; Zn 0.93 2.04 -1.56; O 2.37 -1.29 0.69; In 2.54 -0.48 -1.21; Sn -0.90 -0.26 -2.75; O -2.49 0.39 -1.61; O -1.39 -2.03 -1.75; O 1.81 1.36 2.02; O 2.78 1.65 -0.93", "imaginary_wavenumber_cm⁻¹": 1132}, "end": {"hydrogen_is": "a hydroxyl", "hydrogen": [{"nearest_O_Å": 0.995, "next_O_Å": 1.68, "between_those_O_Å": 2.65, "nearest_O's_metals": "In at 2.05 Å (6 O), Zn at 2.15 Å (5 O)", "Bader_charge_e": 0.62}]}, "end_over_the_start_eV": {"r²SCAN": 0.19, "HSE06": 0.16, "DD-PBE0": 0.16, "HISS": 0.13, "HSE06, relaxed": 0.15}, "barrier_eV": {"r²SCAN": 0.44, "HSE06": 0.49, "DD-PBE0": 0.5, "HISS": 0.58, "HSE06, relaxed": 0.49}, "barrier's_range_across_methods": {"eV": 0.14, "percent_of_their_mean": 28}, "zero-point_change_eV": -0.14, "rates": {"100 °C": {"prefactor_THz": 1900.0, "log10_of_the_rate_per_second": {"r²SCAN": 9.3, "HSE06": 8.7, "DD-PBE0": 8.6, "HISS": 7.4, "HSE06, relaxed": 8.7}, "range_in_decades": 1.9, "H's_rate_over_D's": 5.1}, "250 °C": {"prefactor_THz": 450.0, "log10_of_the_rate_per_second": {"r²SCAN": 10.4, "HSE06": 9.9, "DD-PBE0": 9.9, "HISS": 9.0, "HSE06, relaxed": 10.0}, "range_in_decades": 1.3, "H's_rate_over_D's": 3.2}, "400 °C": {"prefactor_THz": 220.0, "log10_of_the_rate_per_second": {"r²SCAN": 11.0, "HSE06": 10.7, "DD-PBE0": 10.6, "HISS": 10.0, "HSE06, relaxed": 10.7}, "range_in_decades": 1.0, "H's_rate_over_D's": 2.5}}}, {"hop": "the proton moves to another O", "saddles_on_the_way": 2, "H_moves_Å": [2.7], "film's_change": {"furthest_move": "O by 0.26 Å"}, "saddle": {"its_unstable_mode_moves_most": "H", "hydrogen": [{"nearest_O_Å": 1.148, "next_O_Å": 1.29, "between_those_O_Å": 2.38, "nearest_O's_metals": "Sn at 2.10 Å (6 O), Sn at 2.10 Å (5 O), In at 2.40 Å (6 O)", "Bader_charge_e": 0.61}], "atoms_within_3.5_Å_of_the_moving_H_xyz": "H 0.00 0.00 0.00; O 0.73 -0.83 -0.30; O -0.36 1.20 0.28; In 1.83 1.14 0.53; O -2.26 -0.54 -0.15; Sn -1.81 1.25 -1.18; Sn 1.33 -0.43 -2.27; O -0.44 0.57 -2.57; O 1.47 0.23 2.35; In -2.06 -0.26 2.01; Sn 0.43 -2.89 -0.63; O 2.20 1.33 -1.65; O -0.52 -1.77 2.66; O 0.26 -2.17 -2.54; Zn 0.04 3.49 0.08", "imaginary_wavenumber_cm⁻¹": 674}, "end": {"hydrogen_is": "a hydroxyl", "hydrogen": [{"nearest_O_Å": 0.988, "next_O_Å": 1.78, "between_those_O_Å": 2.74, "nearest_O's_metals": "Sn at 2.13 Å (5 O), Sn at 2.16 Å (6 O), In at 2.41 Å (6 O)", "Bader_charge_e": 0.62}]}, "end_over_the_start_eV": {"r²SCAN": 0.36, "HSE06": 0.36, "DD-PBE0": 0.37, "HISS": 0.4, "HSE06, relaxed": 0.36}, "barrier_eV": {"r²SCAN": 0.53, "HSE06": 0.55, "DD-PBE0": 0.56, "HISS": 0.62, "HSE06, relaxed": 0.54}, "barrier's_range_across_methods": {"eV": 0.09, "percent_of_their_mean": 16}, "zero-point_change_eV": -0.11, "other_saddles_that_slow_it": [{"over_r²SCAN's_highest_eV": {"r²SCAN": -0.1, "HSE06": -0.11, "DD-PBE0": -0.12, "HISS": -0.18}, "imaginary_wavenumber_cm⁻¹": 324, "zero-point_change_eV": -0.01, "prefactor_THz": {"100 °C": 7.8, "250 °C": 8.0, "400 °C": 8.2}}], "rates": {"100 °C": {"prefactor_THz": 260.0, "log10_of_the_rate_per_second": {"r²SCAN": 6.8, "HSE06": 6.7, "DD-PBE0": 6.6, "HISS": 5.9, "HSE06, relaxed": 6.8}, "range_in_decades": 0.9, "H's_rate_over_D's": 2.1}, "250 °C": {"prefactor_THz": 96.0, "log10_of_the_rate_per_second": {"r²SCAN": 8.5, "HSE06": 8.4, "DD-PBE0": 8.4, "HISS": 7.9, "HSE06, relaxed": 8.5}, "range_in_decades": 0.6, "H's_rate_over_D's": 1.7}, "400 °C": {"prefactor_THz": 57.0, "log10_of_the_rate_per_second": {"r²SCAN": 9.4, "HSE06": 9.4, "DD-PBE0": 9.3, "HISS": 9.0, "HSE06, relaxed": 9.4}, "range_in_decades": 0.4, "H's_rate_over_D's": 1.6}}, "notes": ["Its rates, and H's over D's (in r²SCAN), count the other saddle given too, while the barrier and the prefactor beside them are those of r²SCAN's highest alone. A height over it is from single points at both saddles, as the search left them, with spin tested only at a narrow gap. Relaxed HSE06 takes HSE06's."]}, {"hop": "the proton moves to another O", "saddles_on_the_way": 1, "H_moves_Å": [1.77], "film's_change": {"furthest_move": "O by 0.21 Å"}, "saddle": {"its_unstable_mode_moves_most": "H", "hydrogen": [{"nearest_O_Å": 1.209, "next_O_Å": 1.3, "between_those_O_Å": 2.43, "nearest_O's_metals": "Sn at 2.16 Å (6 O), In at 2.19 Å (6 O), Sn at 2.23 Å (6 O)", "Bader_charge_e": 0.6}], "atoms_within_3.5_Å_of_the_moving_H_xyz": "H 0.00 0.00 0.00; O 0.91 -0.44 0.67; O -0.44 0.62 -1.06; In 1.71 0.34 -1.22; O -1.79 0.53 1.68; In -2.37 -1.09 0.58; O 0.92 -1.69 -1.89; O -0.78 -2.56 1.16; Sn 1.20 0.34 2.73; Zn -0.12 2.72 -1.35; Sn 1.28 -2.52 1.12; O 1.78 2.41 -0.79; O 0.67 2.15 2.14; O -2.33 -1.35 -1.60; Sn -1.87 0.44 -2.58; Zn -1.26 2.53 1.79; O -1.60 3.03 -0.09", "imaginary_wavenumber_cm⁻¹": 1256}, "end": {"hydrogen_is": "a hydroxyl", "hydrogen": [{"nearest_O_Å": 0.983, "next_O_Å": 2.11, "between_those_O_Å": 2.96, "nearest_O's_metals": "In at 2.20 Å (6 O), Sn at 2.20 Å (6 O), Sn at 2.24 Å (6 O)", "Bader_charge_e": 0.61}]}, "end_over_the_start_eV": {"r²SCAN": 0.69, "HSE06": 0.68, "DD-PBE0": 0.68, "HISS": 0.71, "HSE06, relaxed": 0.66}, "barrier_eV": {"r²SCAN": 1.01, "HSE06": 1.04, "DD-PBE0": 1.05, "HISS": 1.17, "HSE06, relaxed": 1.03}, "barrier's_range_across_methods": {"eV": 0.15, "percent_of_their_mean": 14}, "zero-point_change_eV": -0.12, "rates": {"100 °C": {"prefactor_THz": 520.0, "log10_of_the_rate_per_second": {"r²SCAN": 1.0, "HSE06": 0.7, "DD-PBE0": 0.5, "HISS": -1.0, "HSE06, relaxed": 0.7}, "range_in_decades": 2.1, "H's_rate_over_D's": 6.2}, "250 °C": {"prefactor_THz": 110.0, "log10_of_the_rate_per_second": {"r²SCAN": 4.3, "HSE06": 4.0, "DD-PBE0": 3.9, "HISS": 2.8, "HSE06, relaxed": 4.1}, "range_in_decades": 1.5, "H's_rate_over_D's": 3.4}, "400 °C": {"prefactor_THz": 53.0, "log10_of_the_rate_per_second": {"r²SCAN": 6.1, "HSE06": 5.9, "DD-PBE0": 5.8, "HISS": 5.0, "HSE06, relaxed": 6.0}, "range_in_decades": 1.1, "H's_rate_over_D's": 2.6}}}]}, {"charge": "−1", "start": {"hydrogen_is": "H on metal", "hydrogen": [{"nearest_O_Å": 2.377, "its_metals": "In at 1.77 Å (4 O), Sn at 1.89 Å (5 O)", "Bader_charge_e": -0.43}]}, "search": "22 relaxations at neighbouring places, 21 NEBs and 29 saddles", "ionising": "It can give electrons to the conduction band, as it becomes a hydroxyl. In r²SCAN the lowest such way found has its top 1.91 eV over the start. That is only an upper bound, and has no rate, since the band lies well over its true edge at this k-point.", "hops": [{"hop": "from H on metal to a hydroxyl", "saddles_on_the_way": 2, "H_moves_Å": [2.42], "film's_change": {"furthest_move": "Zn by 1.15 Å", "move_over_0.5_Å": "2 Zn and 1 O", "bonds_broken": "2 Zn–O", "bonds_made": "2 Zn–O"}, "saddle": {"its_unstable_mode_moves_most": "H", "hydrogen": [{"nearest_O_Å": 1.5, "its_metals": "In at 1.88 Å (5 O), Sn at 1.90 Å (5 O)", "Bader_charge_e": -0.19}], "atoms_within_3.5_Å_of_the_moving_H_xyz": "H 0.00 0.00 0.00; O 0.88 0.95 0.76; In 1.19 -0.23 -1.45; Sn -1.84 -0.43 -0.15; O -1.76 1.40 1.00; O -1.44 -1.38 1.71; Zn 1.06 0.36 2.50; Sn -0.17 2.68 0.79; O 1.76 2.03 -1.42; O -1.83 -2.39 -0.81; O -2.61 0.59 -1.75; O 0.28 0.59 -3.20; O -0.75 2.99 -1.11; O 3.19 -0.24 -0.86; Zn -0.41 -3.01 1.50; O 1.36 -2.12 -2.27", "imaginary_wavenumber_cm⁻¹": 1051}, "end": {"hydrogen_is": "a hydroxyl", "hydrogen": [{"nearest_O_Å": 0.996, "next_O_Å": 1.98, "between_those_O_Å": 2.87, "nearest_O's_metals": "Zn at 1.92 Å (4 O), Sn at 2.11 Å (6 O)", "Bader_charge_e": 0.62}], "trapped_electrons": {"of_the_highest_filled_level": "In with 3 O has 19% (and gains 0.58 e), Sn with 5 O has 13% (and gains 0.52 e)", "closest_of_those_metals": "In–Sn at 2.85 Å, against 3.47 in the perfect film"}}, "end_over_the_start_eV": {"r²SCAN": -0.82, "HSE06": -0.94, "DD-PBE0": -0.93, "HISS": -0.88}, "barrier_eV": {"r²SCAN": 0.84, "HSE06": 0.79, "DD-PBE0": 0.81, "HISS": 0.84, "HSE06, relaxed": 0.78}, "barrier's_range_across_methods": {"eV": 0.06, "percent_of_their_mean": 8}, "zero-point_change_eV": -0.03, "rates": {"100 °C": {"prefactor_THz": 21.0, "log10_of_the_rate_per_second": {"HSE06": 2.6, "DD-PBE0": 2.4, "HISS": 2.0, "HSE06, relaxed": 2.8}, "range_in_decades": 0.7, "H's_rate_over_D's": 2.8}, "250 °C": {"prefactor_THz": 12.0, "log10_of_the_rate_per_second": {"HSE06": 5.5, "DD-PBE0": 5.3, "HISS": 5.0, "HSE06, relaxed": 5.6}, "range_in_decades": 0.5, "H's_rate_over_D's": 2.0}, "400 °C": {"prefactor_THz": 9.8, "log10_of_the_rate_per_second": {"HSE06": 7.1, "DD-PBE0": 7.0, "HISS": 6.7, "HSE06, relaxed": 7.1}, "range_in_decades": 0.4, "H's_rate_over_D's": 1.7}}, "notes": ["At the saddle, in r²SCAN, the highest filled level lies over the conduction edge or within 0.3 eV of it, so in a larger cell the band may take its electrons.", "At the end, in r²SCAN, the highest filled level lies over the conduction edge or within 0.3 eV of it, so in a larger cell the band may take its electrons.", "At the end, relaxing in HSE06 led to another structure, with a move of 0.6 Å, so that has no value."]}, {"hop": "H moves among the metals", "saddles_on_the_way": 1, "H_moves_Å": [4.22], "film's_change": {"furthest_move": "O by 1.41 Å", "move_over_0.5_Å": "4 O and 2 Zn", "bonds_broken": "2 In–O, 2 Sn–O and 2 Zn–O", "bonds_made": "2 In–O, 2 Sn–O and 2 Zn–O"}, "saddle": {"its_unstable_mode_moves_most": "H", "hydrogen": [{"nearest_O_Å": 2.304, "its_metals": "In at 1.73 Å (4 O), In at 2.16 Å (4 O)", "Bader_charge_e": -0.36}], "atoms_within_3.5_Å_of_the_moving_H_xyz": "H 0.00 0.00 0.00; In -1.01 1.18 -0.75; In 1.59 0.48 1.37; O -1.20 -1.87 -0.61; O 1.45 1.94 -0.07; O 1.78 -1.44 0.81; In -0.09 -2.46 1.03; O -1.96 1.71 1.18; O -1.48 -1.25 2.16; O -2.98 0.39 -0.94; O 0.53 1.00 3.04; Sn -1.49 0.69 2.84; O 1.83 -1.90 -1.99; Sn -0.16 -2.48 -2.19; O -0.19 -0.80 -3.26", "imaginary_wavenumber_cm⁻¹": 86}, "end": {"hydrogen_is": "H on metal", "hydrogen": [{"nearest_O_Å": 2.31, "its_metals": "In at 1.69 Å (4 O)", "Bader_charge_e": -0.3}]}, "end_over_the_start_eV": {"r²SCAN": 0.55, "HSE06": 0.51, "DD-PBE0": 0.5, "HISS": 0.48, "HSE06, relaxed": 0.49}, "barrier_eV": {"r²SCAN": 0.95, "HSE06": 0.92, "DD-PBE0": 0.92, "HISS": 0.98}, "barrier's_range_across_methods": {"eV": 0.06, "percent_of_their_mean": 7}, "zero-point_change_eV": -0.03, "rates": {"100 °C": {"prefactor_THz": 41.0, "log10_of_the_rate_per_second": {"r²SCAN": 0.8, "HSE06": 1.2, "DD-PBE0": 1.1, "HISS": 0.3}, "range_in_decades": 0.9, "H's_rate_over_D's": 1.2}, "250 °C": {"prefactor_THz": 40.0, "log10_of_the_rate_per_second": {"r²SCAN": 4.4, "HSE06": 4.7, "DD-PBE0": 4.7, "HISS": 4.1}, "range_in_decades": 0.6, "H's_rate_over_D's": 1.1}, "400 °C": {"prefactor_THz": 40.0, "log10_of_the_rate_per_second": {"r²SCAN": 6.5, "HSE06": 6.7, "DD-PBE0": 6.7, "HISS": 6.2}, "range_in_decades": 0.5, "H's_rate_over_D's": 1.1}}, "notes": ["At the saddle, a run in relaxed HSE06 failed."]}]}], "note_on_the_runs": "A run of rough relaxations has up to four, with the time of all and the steps of the longest.", "run_times": ["rough r²SCAN relaxations of a search, in our DFT code, 11 runs (151 atoms): 154 to 1,760 s each on 4 vCPUs (AMD EPYC, Intel Xeon).", "rough r²SCAN bands, with their saddles and descents, in our DFT code, 55 runs (151 atoms): 259 to 5,586 s each on 4 vCPUs (AMD EPYC, Intel Xeon).", "r²SCAN saddle search and single point, in our DFT code, 6 runs (151 atoms): 183 to 621 s each on 8 vCPUs (AMD EPYC, Intel Xeon).", "single points in HSE06, DD-PBE0, HISS, with the search for lower states, in our DFT code, 9 runs (151 atoms): 552 to 1,195 s each on 16 vCPUs (AMD EPYC, Intel Xeon).", "HSE06 saddle search and single point, in our DFT code, 4 runs (151 atoms): 645 to 1,285 s each on 16 vCPUs (AMD EPYC, Intel Xeon).", "r²SCAN relaxation and single point, in our DFT code, 5 runs (151 atoms): 151 to 222 s each on 8 vCPUs (AMD EPYC, Intel Xeon).", "HSE06 relaxation and single point, in our DFT code, 5 runs (151 atoms): 335 to 732 s each on 16 vCPUs (AMD EPYC, Intel Xeon).", "the whole cell's rough r²SCAN force constants, by finite differences, in our DFT code, 8 runs (151 atoms): 137 to 200 s each on one H100.", "single points in HSE06, DD-PBE0, HISS, with the search for lower states, in our DFT code (151 atoms): 1,130 s on 32 vCPUs (AMD EPYC).", "single points in r²SCAN, HSE06, DD-PBE0, HISS, with the search for lower states, in our DFT code, 2 runs (151 atoms): 39 to 51 s each on one H100."]}